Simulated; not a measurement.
{"formula": "La6FeTe2", "space_group": "P-62m", "property": "magnetic moments under pressure", "method": {"name": "r²SCAN+rVV10, from cells of slightly less and more volume with the shape and atoms relaxed, at 0 K", "program": "dft", "known_error": "In our tests of r²SCAN on three strongly magnetic metals, the net moment's fall with pressure was within 12% of the measured one in two of them, but three times too small in YFe₂, and in 29 crystals whose d ln m/d ln V was 1 or more, another meta-GGA found no magnetic order in half, and typically differed by a factor of two in the rest."}, "notes": ["The values leave out spin–orbit coupling.", "The remaining notes are on the crystal's structure and ground state.", "r²SCAN+rVV10 can give a metal moments that are too large, or that the real one lacks, and can choose the wrong order.", "r²SCAN puts the magnetic metals Cr, Fe and Co too low in energy beside many of their compounds, so this crystal's energy above the hull may be too high."], "caution": "The crystal's structure or ground state is in some doubt; see the notes after the results.", "values": {"log_moment_slope_with_log_volume": 2.16, "hydrostatic_bulk_modulus_GPa": 43.6}, "structure": {"cell": {"a": 8.794, "c": 4.137}, "sites": [["La", "3f", 0.417, 0, 0], ["La", "3g", 0.7613, 0, 0.5], ["Fe", "1a", 0, 0, 0], ["Te", "2d", "1/3", "2/3", 0.5]], "relaxed_in": "r²SCAN+rVV10", "starting_structure": "a calculated one from the Alexandria database"}, "ground_state": {"method": "r²SCAN+rVV10", "program": "dft", "energy_above_hull_meV_per_atom": 75, "magnetic_order": "antiferromagnetic"}, "notes_on_the_results": {"notes": ["With 2% less and more volume (steps of 0.02 in ln V), and the shape and atoms relaxed, in the same magnetic order, the pressure changes by +0.90 and −0.84 GPa, which is a bulk modulus of 43.6 GPa. Each 1% of volume changes a by 0.29% and c by 0.43%.", "The integral of the spin density's size, which is 0.67 μB per atom, changes by −4.26% when squeezed and by +4.36% when stretched, so d ln m/d ln V is 2.16.", "The remaining notes are on the crystal's structure and ground state.", "A non-collinear magnetic order, of which none was calculated, is likely to be lower.", "In its magnetic order, a distortion strains the crystal by up to 0.4%, which is averaged out in the structure that is given."]}, "run_times": {"this_property": ["r²SCAN+rVV10 relaxation in a fixed cell, 8 runs (18 atoms, 180 k-points, spin-polarised): from 3.4 min to 9.8 min (both of those: 4 steps) on 16 vCPUs, summing to 45 min."]}}